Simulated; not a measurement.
{"formula": "La3Rh4Sn2", "space_group": "C2/m", "property": "optical response and colour of a metal", "method": {"name": "r²SCAN", "program": "dft", "known_error": "In our tests on 21 metals, its reflectance near 633 nm missed the measured one by 4 percentage points in the median, but by 19 to 28 in copper, TiN and AuAl₂, and in an earlier test by 38 in VN."}, "notes": ["The spectrum is that of independent particles, without local fields or spin–orbit coupling. The free electrons' damping isn't calculated, but taken as 0.1 eV. The transitions between bands are smeared by 0.1 eV, and their lifetimes, which would smooth peaks and dips, are left out.", "A reflectance is a flat surface's at normal incidence, and the colour is that of its mirror reflection in daylight. They and ε are means over polarisations. The film is free-standing and has that mean ε, and the sunlight is AM1.5G. The sphere is far smaller than the wavelength, and a value for a range is a mean over photon energy.", "r²SCAN misplaces the f levels of La, so the transitions from or to them are unreliable.", "The lowest plasmon is taken as the first energy at which ε₁ rises through zero with an ε₂ under 2, or under 5 if that zero is sharp. The strongest peak of energy loss can lie far higher. Over 8 eV ε₁ often grazes zero, so the plasmon can be many eV wide, and another zero could have counted. Its energy hasn't been tested against measurement."], "values": {"unscreened_plasma_energy_of_free_electrons_eV": 3.2, "least_unscreened_plasma_energy_over_polarisations_eV": 2.15, "polarisation_of_plasmon_and_onset": "in the direction in which the crystal conducts best", "lowest_plasmon_eV": 11.81, "interband_onset_eV": null, "reflectance_percent": {"450 nm": 51, "550 nm": 50, "633 nm": 49, "650 nm": 49}, "permittivity_at_633_nm": {"ε1": 3.4, "ε2": 17}, "interband_ε2": {"0.5 eV": 51, "0.75 eV": 44, "1 eV": 31, "1.25 eV": 24, "1.5 eV": 21, "2 eV": 17, "3 eV": 13, "5 eV": 7.4}, "colour_CIELAB": {"L*": 76, "a*": -1, "b*": -1, "C*": 2}, "sunlight_absorbed_by_an_opaque_piece_percent": 45, "daylight_through_a_10_nm_film_percent": 25, "width_of_hyperbolic_range_eV": 0.0, "absorption_of_a_small_sphere_in_water_um2_per_um3": {"400 to 700 nm": 15, "700 to 1350 nm": 5.8}, "mean_interband_ε2_from_800_to_2500_nm": 33}, "structure": {"cell": {"a": 10.331, "b": 4.491, "c": 8.896, "beta": 95.62}, "sites": [["La", "2a", 0, 0, 0], ["La", "4i", 0.3754, 0, 0.6161], ["Rh", "4i", 0.0895, 0, 0.6331], ["Rh", "4i", 0.2784, 0, 0.9117], ["Sn", "4i", 0.3203, 0, 0.2151]], "relaxed_in": "r²SCAN", "starting_structure": "a calculated one from the Alexandria database"}, "ground_state": {"method": "r²SCAN", "program": "dft", "energy_above_hull_meV_per_atom": 53, "magnetic_order": "none"}, "notes_on_the_results": {"notes": ["The free electrons' plasma energy is 3.20 eV (4.3 along b, 2.7 at 10° from c and 2.2 at 16° from a). The plasmon is given for light polarised in the direction in which the crystal conducts best. That polarisation's ε₁ first rises through zero at 1.94 eV, but with an ε₂ of 14 that is too damped to count as a plasmon. The lowest zero that is sharp, or has little loss, is the plasmon at 11.81 eV.", "For light polarised in the direction in which the crystal conducts best, the ε₂ of the transitions between bands is already over 1 at 0.3 eV, the lowest energy that is looked at, so no onset is given. A clear window, in which it stays under 1 just above the plasmon, is looked for only where the plasmon lies under 5 eV.", "At 633 nm, depending on the polarisation, the reflectance runs from 48 to 50%, a contrast of 2 points.", "The absorption of a small sphere of it in water has no strong, clear peak between 0.5 and 5 eV, but rises to 68 μm² per μm³ by 5 eV. The sphere's plasmon needs ε₁ near −3.5 and a small ε₂.", "From 0.33 eV to 1.94 eV, ε₁ is negative for one polarisation and positive for another, and that is the widest of several such stretches. But to count as hyperbolic it has to be larger in size than ε₂ in both, and no such range is 0.05 eV wide. Within that stretch it comes nearest at 1.20 eV, where ε is −15 + 23i along b and 11 + 21i at 16° from a."]}, "run_times": {"this_property": ["r²SCAN single point with independent-particle optics (9 atoms, 300 k-points, 180 bands, k·p interpolation between the k-points): 4.1 min on 4 vCPUs (AMD EPYC)."]}}